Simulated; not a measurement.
{"formula": "CsInHfF6", "space_group": "P312", "property": "relaxed structure and formation energy", "method": {"name": "r²SCAN", "program": "dft", "known_error": "On oxides and halides in our tests, it missed measured formation enthalpies by 0.07 eV per atom and volumes by 1% on average. Its competing phases and elements may have used any of our builds. Put on one zero, their energies agreed within 0.13 meV per atom in nine of ten, but about one magnetic run in fifty ended in another state."}, "notes": ["A learned potential took the relaxation's first steps, and DFT finished it. No distortion of lower symmetry was looked for, except any that an order of spins or orbitals brings, so the crystal may be unstable against one.", "The values with spin–orbit coupling rest on a further run, with no atom moved. All the others leave it out.", "The hull is built from a list of measured and predicted phases of these elements, in the same method. Most of those were relaxed by a learned potential and then loosely by DFT, which in a few left the potential's cell as it was.", "In our tests the cohesive energies of 22 transition metals missed by 0.4 eV per atom on average, and a compound carries its elements' errors in proportion.", "The formation energy is relative to bcc Cs, tetragonal In, hcp Hf and F₂ molecules.", "Our list of phases has no other structure of this formula, so none was compared.", "The gap of a halide in r²SCAN is typically 25 to 35% too narrow, by our tests."], "structure": {"cell": {"a": 6.578, "c": 5.638}, "sites": [["Cs", "1a", 0, 0, 0], ["In", "1d", "1/3", "2/3", 0.5], ["Hf", "1f", "2/3", "1/3", 0.5], ["F", "6l", 0.4164, 0.0775, 0.6992]], "relaxed_in": "r²SCAN", "before_relaxation": {"source": "a calculated one from the Alexandria database", "space_group": "P312", "cell": {"a": 6.652, "c": 5.6}, "sites": [["Cs", "1a", 0, 0, 0], ["In", "1d", "1/3", "2/3", 0.5], ["Hf", "1f", "2/3", "1/3", 0.5], ["F", "6l", 0.418, 0.079, 0.7011]]}}, "values": {"formation_energy_eV_per_atom": -3.344, "energy_above_hull_meV_per_atom": 82, "cohesive_energy_eV_per_atom": 4.98, "band_gap_eV": 4.17, "gap_is_direct": false, "least_direct_gap_eV": 4.39, "density_g_per_cm3": 4.25, "volume_Å3_per_atom": 23.47, "magnetic_order": "none", "formation_energy_with_spin_orbit_eV_per_atom": -3.341, "band_gap_with_spin_orbit_eV": 4.14, "least_direct_gap_with_spin_orbit_eV": 4.36, "dimensions_of_bonding": 3, "is_polar": false, "nearest_neighbours_Å": {"Hf–F": 2.01, "In–F": 2.72, "Cs–F": 3.04}, "neighbours": {"Cs": "6 F at 3.04 Å [CsF₆ octahedron, angles 77 to 101°]", "In": "6 F at 2.72 Å", "Hf": "6 F at 2.01 Å [HfF₆ octahedron]", "F": "1 Hf at 2.01 Å, 1 In at 2.72 Å and 1 Cs at 3.04 Å"}, "shortest_distances_of_other_pairs_Å": {"In–Hf": 3.8}, "lowest_mixture_of_other_formulas": [{"formula": "CsHfF5", "space_group": "Cmce", "share_of_atoms": 0.648, "formation_energy_eV_per_atom": -3.868, "structure_is_by_analogy": true}, {"formula": "CsIn2F6", "space_group": "Cm", "share_of_atoms": 0.167, "formation_energy_eV_per_atom": -2.83, "structure_is_from": "our own calculations"}, {"formula": "InHf3F15", "space_group": "R-3c", "share_of_atoms": 0.117, "formation_energy_eV_per_atom": -3.815, "structure_is_by_analogy": true}, {"formula": "In", "share_of_atoms": 0.068}], "energy_above_that_mixture_meV_per_atom": 82}, "notes_on_the_results": {"notes": ["Through its 6 F, In shares edges with 3 Hf. Through its 6 F, Hf shares edges with 3 In. That count leaves out Cs.", "No moments survive from a start with parallel spins.", "The band gap is indirect, from a point near k = (0.34, 0.3, 0.49) to A. The least direct gap lies at A. Here k is in the reciprocal axes of the conventional cell."]}, "run_times": {"relaxation_and_ground_state": ["The learned potential PET-MAD, first guess at the structure, which DFT may not use (9 atoms): 11 s on 4 vCPUs (AMD EPYC).", "r²SCAN single point, 2 runs (9 atoms): 9 s (36 k-points) and 18 s (4×4×4 k-mesh, spin-polarised) on 4 vCPUs (Intel Xeon).", "r²SCAN relaxation (9 atoms, 4×4×4 k-mesh, 7 steps): 28 s on 4 vCPUs (Intel Xeon).", "r²SCAN relaxation (9 atoms, 252 k-points, 2 steps): 9 s on 16 vCPUs (Intel Xeon).", "r²SCAN single point with band energies, 3 runs (9 atoms, 4×4×4 k-mesh): from 23 s (bands at 57 k-points) to 28 s (bands at 29 k-points) on 4 vCPUs (Intel Xeon), summing to 77 s.", "r²SCAN+SOC single point with band energies (9 atoms, 36 k-points, bands at 9 k-points): 34 s on 4 vCPUs (Intel Xeon).", "Together these used 14 vCPU-minutes."]}}